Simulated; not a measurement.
{"step": "BHF2* → BF2* + H*", "face": "Rh(100)", "about": "Part of a network of reactions for the thermal atomic layer deposition of Rh on itself. The slab was cut from the crystal at rev-vdW-DF2's lattice (a = 3.811 Å), and is 7.6 Å thick, with its lowest 60% of atoms held. In rev-vdW-DF2 its surface energy is 14% above that of the lowest face that was tried, (111). In rev-vdW-DF2's tests of this slab with Cl, CO and an adatom, a finer k-mesh than the energies' moved an energy of adsorption by up to 0.01 eV (0.6%), a wider cell (where the site was the same) by 0.007 eV (0.4%), and more held layers by 0.02 eV (1.1%), where the percentages are of those energies' mean size.", "method": "Plane-wave PAW DFT in our DFT code. rev-vdW-DF2 made the structures and vibrations, from starts that learned potentials proposed, and r²SCAN+rVV10, optB88-vdW and RPBE are single points on those structures. optB88-vdW is close kin to rev-vdW-DF2, so their agreement shows little, and RPBE has no dispersion, so it binds large fragments too weakly. A star marks what is adsorbed. Each fragment is alone in its cell on a clean face, where a film that grows is crowded and rough. Energies are electronic, with no zero-point energy unless they say so. The slab is Rh80, with its lowest 48 atoms held, in a cell of 1.16 nm² by 25 Å, with a dipole correction. Its k-mesh is 2×2 shifted for structures and 3×3 for energies, which are extrapolated from a Gaussian smearing of 0.2 eV. Each energy had a search for lower electronic states. rev-vdW-DF2's also tested for a magnet, and the other methods have spin only where it found one. Wavenumbers are with the slab held still, so by the reduced mass the stretch of a bond to one of its atoms is too low, by up to about half where that atom is much the lighter. Reactants and products are each at their lowest found, and apart, from runs that aren't among those timed here. Free molecules and solids were relaxed in rev-vdW-DF2 too, in cells and meshes of their own, and each method has one cutoff for them and the slab. Atoms count as bonded within 1.22 times the sum of their covalent radii plus 0.1 Å, and hollows of different stacking aren't told apart.", "search": "The learned potential PET-MAD began 18 scans and 40 guesses with the bonds half made, and refined the lowest, which it also tried at 24 other places. Another learned potential climbed from 32 copies of the lowest tops. DFT tried 2 of the lowest paths, and a lower one may exist. Moves between sites and conformers are taken to be faster than the step. One calculator jumped between all these structures, which is the likely cause of any warning on its trajectory's energy.", "known_errors": ["Against 15 barriers of small molecules on Ru, Rh, Ir and NiAl, derived from measurements (three are those of functionals that match molecular beams, one of them RPBE), the mean absolute error was 0.41 eV (46% of the mean size) in rev-vdW-DF2, 0.50 (55%) in r²SCAN+rVV10, 0.35 (39%) in optB88-vdW and 0.16 (18%) in RPBE. On average rev-vdW-DF2 put the 7 from the gas 0.56 eV (77%) too low, the 5 splittings on the surface 0.29 eV (31%) too low and the 3 recombinations 0.28 eV (22%) too high. In rev-vdW-DF2, 29 differences between them of over 0.2 eV (0.87 on average) were 58% off, and 86% had the right sign. So rev-vdW-DF2 missed our pass mark (0.2 eV and 25%, with differences under 50% off and 85% right in sign). RPBE met it. Trends between faces are barely tested. No measured case had a halogen, a precursor or a large ligand, or was on Mo or a silicide.", "A random 162 steps were searched again on PET-MAD alone, about three times as hard and from another seed. In rev-vdW-DF2 its top was over 0.1 eV lower (about 14% of a typical barrier) in 24, and that much higher in 11. Only 10 of the lower ones were converged saddles that lead to the products, and those were at most 0.5 eV lower.", "As a test of the program alone, VASP made r²SCAN+rVV10 single points on the same structures for 1099 steps of smaller fragments without spin. Its barriers differed from our DFT code's by a mean 0.004 eV (0.6% of their mean size), and by at most 0.03."], "outcome": "In DFT a rough band between a minimum of the reactants and one of the products showed no saddle above both, so the top is the highest minimum on it.", "top_above_the_reactants_eV": {"rev-vdW-DF2": 0.0, "r²SCAN+rVV10": 0.0, "optB88-vdW": 0.0, "RPBE": 0.0, "range": "0.00 eV, of values near zero (0.00 eV without RPBE)"}, "top_above_the_free_molecule_eV": {"rev-vdW-DF2": -0.1, "r²SCAN+rVV10": -0.14, "optB88-vdW": -0.14, "RPBE": 0.04, "range": "0.18 eV, 171% of their mean size (0.04 eV without RPBE)", "signs": "differ, but only by RPBE's"}, "reaction_energy_eV": {"rev-vdW-DF2": -1.15, "r²SCAN+rVV10": -1.42, "optB88-vdW": -1.05, "RPBE": -0.67, "range": "0.75 eV, 70% of their mean size (0.37 eV without RPBE)", "signs": "agree"}, "rates": {"about": "By transition-state theory, at kT/h over the highest in free energy of the top and the two sides, with no tunnelling, diffusion or count of equivalent paths. Where two fragments meet, a constant is per site, and is to be multiplied by both coverages. The adsorbate's atoms vibrate harmonically on a rigid slab, with imaginary modes and those under 50 cm⁻¹ raised to that, which understates the entropy of what is loosely bound.", "°C": [200, 300, 400], "forward": {"rev-vdW-DF2_zero_point_change_to_the_top_eV": 0.0, "rev-vdW-DF2_prefactor_over_the_top_at_300_°C_per_s": "1.2e+13", "log10_rate_constant_per_s": {"rev-vdW-DF2": [13.0, 13.1, 13.1], "r²SCAN+rVV10": [13.0, 13.1, 13.1], "optB88-vdW": [13.0, 13.1, 13.1], "RPBE": [13.0, 13.1, 13.1], "range": [0.0, 0.0, 0.0], "range_without_RPBE": [0.0, 0.0, 0.0]}}, "backward": {"rev-vdW-DF2_zero_point_change_to_the_top_eV": 0.11, "rev-vdW-DF2_prefactor_over_the_top_at_300_°C_per_s": "6.3e+14", "log10_rate_constant_per_s": {"rev-vdW-DF2": [1.3, 3.8, 5.5], "r²SCAN+rVV10": [-1.6, 1.3, 3.4], "optB88-vdW": [2.4, 4.6, 6.2], "RPBE": [6.4, 7.9, 9.0], "range": [8.0, 6.6, 5.6], "range_without_RPBE": [4.0, 3.3, 2.8]}}, "from_the_gas": {"about": "Of an ideal gas that is trapped at every collision, and then either leaves or takes this step, on 15 sites a nm².", "collisions_per_site_and_s_at_10_Pa": [11000.0, 10000.0, 9600.0], "log10_chance_per_collision": {"rev-vdW-DF2": [-0.9, -0.8, -0.7], "r²SCAN+rVV10": [-0.5, -0.4, -0.4], "optB88-vdW": [-0.5, -0.5, -0.4], "RPBE": [-2.2, -1.9, -1.6], "range": [1.7, 1.5, 1.2], "range_without_RPBE": [0.4, 0.4, 0.3]}}}, "in_rev-vdW-DF2": {"apart": {"BHF2*": "no bond to the slab", "BF2*": "B to 2 Rh", "H*": "H to 2 Rh"}, "along_the_path": {"before": {"eV_against_the_top_on_the_structures_mesh": 0.0, "parting_B2–H3_Å": 1.2, "bonded": "no bond to the slab"}, "top": {"eV_against_the_top_on_the_structures_mesh": 0.0, "parting_B2–H3_Å": 1.2, "bonded": "no bond to the slab"}, "after": {"eV_against_the_top_on_the_structures_mesh": -1.2, "parting_B2–H3_Å": 2.68, "bonded": "B to 2 Rh; H to 2 Rh"}}, "at_the_top": {"bonds_to_the_slab_Å": "none, and the nearest contact is 3.59 Å", "own_bonds_Å": {"F1–B2": 1.32, "B2–H3": 1.2, "B2–F4": 1.33}, "bader_charge_e": -0.02, "bader_charges_e": {"F1": -0.82, "B2": 2.21, "H3": -0.57, "F4": -0.84}, "work_function_eV": {"clean": 5.37, "with_it": 5.18}, "largest_move_of_a_slab_atom_Å": 0.0, "wavenumbers_cm-1": "22i 14i 11 15 41 47 521 887 1053 1132 1362 2627", "structure_Å": "F1 0.00 0.00 4.74; B2 -1.00 0.74 4.29; H3 -1.98 0.91 4.95; F4 -0.88 1.29 3.09"}}, "notes": ["No barrier was sought between the gas and its adsorbed state."], "run_times": ["a search for a fragment's poses with the learned potential PET-MAD (84 atoms): 714 s on 16 vCPUs (AMD EPYC).", "a search for a step's saddles with the learned potential PET-MAD (84 atoms): 2,287 s on 16 vCPUs (AMD EPYC).", "rev-vdW-DF2 search for a saddle and its ends in our DFT code, with the learned potential PET-MAD choosing the steps (84 atoms): 2,297 s on 16 vCPUs (Intel Xeon).", "rev-vdW-DF2 relaxation of a slab in our DFT code (80 atoms): 67 s on 16 vCPUs (Intel Xeon).", "rev-vdW-DF2 single point on a slab in our DFT code, with a search for lower electronic states, 3 runs (80 to 84 atoms): 36 to 509 s each on 16 vCPUs (AMD EPYC).", "r²SCAN+rVV10 single point on a slab in our DFT code, with a search for lower electronic states, 2 runs (80 to 84 atoms): 157 to 201 s each on 16 vCPUs (AMD EPYC).", "optB88-vdW single point on a slab in our DFT code, with a search for lower electronic states, 2 runs (80 to 84 atoms): 86 to 129 s each on 16 vCPUs (AMD EPYC, Intel Xeon).", "RPBE single point on a slab in our DFT code, with a search for lower electronic states, 2 runs (80 to 84 atoms): 153 to 183 s each on 16 vCPUs (Intel Xeon).", "searches for saddles and their ends with a learned potential, and not DFT (84 atoms): 12 s on one shared H100.", "rev-vdW-DF2 force constants of an adsorbate by finite differences in our DFT code (84 atoms): 692 s on 16 vCPUs (Intel Xeon)."]}